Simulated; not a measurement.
{"formula": "NaGaTe2", "space_group": "I4/mcm", "property": "dielectric response", "method": {"name": "r²SCAN perturbation theory for the field, and r²SCAN+rVV10 finite displacements for the vibrations, at 0 K", "program": "dft", "known_error": "In our tests against measurements, in r²SCAN, electronic permittivities of main-group and closed-shell compounds were typically 4% too high (65 crystals), and static ones under 20 were 4% off (85, mostly measured at room temperature)."}, "notes": ["In our tests on crystals that have gaps under 1.5 eV and no Pb or Bi, the electronic permittivity was up to 40% off.", "The indices and the reflectance, at normal incidence, hold well below the gap and above the vibrations, and the polarisability is by Clausius and Mossotti's relation. A single permittivity is a mean over directions, and the single index and the reflectance follow from the mean electronic permittivity. The principal indices are listed lowest first, and the birefringence is their spread.", "Tensors have x along a and y in the plane of a and b, and a Born tensor is that of the atom at its site's listed position, with a row for each direction of the field.", "The listed frequencies are harmonic, at Γ and transverse, with each degenerate set given once. Stability away from Γ wasn't calculated.", "The values leave out spin–orbit coupling."], "caution": "Some of these results are doubtful; see the notes after them.", "structure": {"cell": {"a": 8.159, "c": 6.807}, "sites": [["Na", "4a", 0, 0, 0.25], ["Ga", "4b", 0, 0.5, 0.25], ["Te", "8h", 0.1755, 0.6755, 0]], "relaxed_in": "r²SCAN+rVV10", "starting_structure": "a calculated one from the Materials Project"}, "values": {"static_permittivity": 16.1, "electronic_permittivity": 8.35, "ionic_permittivity": 7.78, "refractive_index": 2.89, "principal_refractive_indices": [2.722, 2.722, 3.2], "birefringence": 0.478, "reflectance_below_the_gap": 0.236, "electronic_polarisability_Å3_per_formula_unit": 19.2, "static_permittivity_tensor": [[14.2, 0, 0], [0, 14.2, 0], [0, 0, 20.0]], "electronic_permittivity_tensor": [[7.41, 0, 0], [0, 7.41, 0], [0, 0, 10.2]], "born_charges_e": [{"site": "Na", "mean": 1.42, "tensor": [[1.56, 0, 0], [0, 1.56, 0], [0, 0, 1.14]]}, {"site": "Ga", "mean": 2.77, "tensor": [[2.25, 0, 0], [0, 2.25, 0], [0, 0, 3.83]]}, {"site": "Te", "mean": -2.1, "tensor": [[-1.9, -0.27, 0], [-0.27, -1.9, 0], [0, 0, -2.48]]}], "infrared_active_frequencies_cm-1": [65, 73, 109, 182, 200], "permittivity_that_each_adds": [1.91, 0.89, 2.91, 1.34, 0.73], "other_optical_frequencies_cm-1": [68, 69, 71, 79, 109, 114, 139, 153, 171, 233], "highest_polar_longitudinal_frequency_cm-1": 218}, "ground_state": {"method": "r²SCAN+rVV10", "program": "dft", "energy_above_hull_meV_per_atom": 0, "magnetic_order": "none"}, "notes_on_the_results": {"notes": ["The least direct gap is only 0.62 eV in r²SCAN+rVV10, whose gaps are usually too narrow, so the electronic permittivity and the figures that grow with it may be too large. In our tests r²SCAN's ε∞ was 7% above measurement in GaAs, but 29% in Cu₂O, whose band edge has d states.", "Of the 7.78 that the ions add to the mean permittivity, 2.91 comes from the vibration at 109 cm⁻¹ (kinetic energy 59% Na and 39% Te), 1.91 from that at 65 cm⁻¹ (93% Na) and 1.34 from that at 182 cm⁻¹ (78% Ga and 22% Te). The polar vibrations' mean frequency, weighted by what each adds and taken over inverse squares, is 92 cm⁻¹.", "The lowest optical vibration's kinetic energy is 93% Na, and the highest one's 75% Ga and 25% Te.", "The structure's symmetry forbids piezoelectricity.", "The remaining notes are on the crystal's structure and ground state.", "An estimate puts this formula's other structure higher. It rests on a stored DFT result in the DFT code's r²SCAN, shifted by a fit to the scale of the DFT code's r²SCAN+rVV10. Only the shift depends on a structure that a learned potential relaxed.", "In r²SCAN+rVV10, a gap as narrow as this crystal's is often half the real one, or less."]}, "run_times": {"this_property": ["r²SCAN+rVV10 finite-difference Γ-point phonons with their ground state (8 atoms, 192 k-points): 52 s on 16 vCPUs (Intel Xeon).", "r²SCAN DFPT permittivity and Born charges with their ground state (8 atoms, 192 k-points, further k-points of its own for the field's response): 30 s on 16 vCPUs (AMD EPYC).", "Together these used 22 vCPU-minutes."]}}